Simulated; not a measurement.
{"formula": "La3Ir2Cu2Si4", "space_group": "Immm", "property": "optical response and colour of a metal", "method": {"name": "r²SCAN", "program": "dft", "known_error": "In our tests on 21 metals, its reflectance near 633 nm missed the measured one by 4 percentage points in the median, but by 19 to 28 in copper, TiN and AuAl₂, and in an earlier test by 38 in VN."}, "notes": ["The spectrum is that of independent particles, without local fields or spin–orbit coupling. The free electrons' damping isn't calculated, but taken as 0.1 eV. The transitions between bands are smeared by 0.1 eV, and their lifetimes, which would smooth peaks and dips, are left out.", "A reflectance is a flat surface's at normal incidence, and the colour is that of its mirror reflection in daylight. They and ε are means over polarisations. The film is free-standing and has that mean ε, and the sunlight is AM1.5G. The sphere is far smaller than the wavelength, and a value for a range is a mean over photon energy.", "r²SCAN misplaces the f levels of La, so the transitions from or to them are unreliable.", "The lowest plasmon is taken as the first energy at which ε₁ rises through zero with an ε₂ under 2, or under 5 if that zero is sharp. The strongest peak of energy loss can lie far higher. Over 8 eV ε₁ often grazes zero, so the plasmon can be many eV wide, and another zero could have counted. Its energy hasn't been tested against measurement."], "values": {"unscreened_plasma_energy_of_free_electrons_eV": 3.21, "least_unscreened_plasma_energy_over_polarisations_eV": 3.04, "polarisation_of_plasmon_and_onset": "along c", "lowest_plasmon_eV": 15.09, "interband_onset_eV": null, "reflectance_percent": {"450 nm": 40, "550 nm": 45, "633 nm": 46, "650 nm": 46}, "permittivity_at_633_nm": {"ε1": 5.8, "ε2": 15}, "interband_ε2": {"0.5 eV": 40, "0.75 eV": 24, "1 eV": 24, "1.25 eV": 15, "1.5 eV": 16, "2 eV": 15, "3 eV": 11, "5 eV": 8.7}, "colour_CIELAB": {"L*": 73, "a*": -1, "b*": 4, "C*": 4}, "sunlight_absorbed_by_an_opaque_piece_percent": 51, "daylight_through_a_10_nm_film_percent": 30, "width_of_hyperbolic_range_eV": 0.0, "absorption_of_a_small_sphere_in_water_um2_per_um3": {"400 to 700 nm": 16, "700 to 1350 nm": 6.1}, "mean_interband_ε2_from_800_to_2500_nm": 23}, "structure": {"cell": {"a": 4.144, "b": 4.213, "c": 24.47}, "sites": [["La", "2a", 0, 0, 0], ["La", "4j", 0.5, 0, 0.1467], ["Ir", "4i", 0, 0, 0.2492], ["Cu", "4j", 0.5, 0, 0.4025], ["Si", "4i", 0, 0, 0.4502], ["Si", "4j", 0.5, 0, 0.3016]], "relaxed_in": "r²SCAN", "starting_structure": "a calculated one from the Open Quantum Materials Database"}, "ground_state": {"method": "r²SCAN", "program": "dft", "energy_above_hull_meV_per_atom": 0, "magnetic_order": "none"}, "notes_on_the_results": {"notes": ["The free electrons' plasma energy is 3.21 eV (3.2 along a, 3.0 along b and 3.4 along c). The plasmon is given for light polarised along c, where the crystal conducts best. That polarisation's ε₁ first rises through zero at 2.12 eV, but with an ε₂ of 10 that is too damped to count as a plasmon. The lowest zero that is sharp, or has little loss, is the plasmon at 15.09 eV.", "For light polarised along c, the ε₂ of the transitions between bands is already over 1 at 0.3 eV, the lowest energy that is looked at, so no onset is given. A clear window, in which it stays under 1 just above the plasmon, is looked for only where the plasmon lies under 5 eV.", "At 633 nm, by axis, ε is 9.5 + 16i along a, 9.4 + 16i along b and −1.6 + 11i along c. Depending on the polarisation, it reflects 45% along a, 45% along b and 47% along c, a contrast of 2 points.", "The absorption of a small sphere of it in water has no strong, clear peak between 0.5 and 5 eV, but rises to 51 μm² per μm³ by 5 eV. The sphere's plasmon needs ε₁ near −3.5 and a small ε₂.", "From 4.18 eV to 5.72 eV, ε₁ is negative for one polarisation and positive for another, and that is the widest of several such stretches. But to count as hyperbolic it has to be larger in size than ε₂ in both, and no such range is 0.05 eV wide. Within that stretch it comes nearest at 5.52 eV, where ε is 0.17 + 7.5i along a, −0.65 + 8.1i along b and 0.83 + 9.4i along c."]}, "run_times": {"this_property": ["r²SCAN single point with independent-particle optics (11 atoms, 288 k-points, 170 bands, k·p interpolation between the k-points): 2.9 min on 4 vCPUs (AMD EPYC)."]}}